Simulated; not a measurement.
{"material": "amorphous Ta₀.₈Tb₀.₂O₂.₃ on 4H-SiC", "family": "amorphous insulators on GaN and silicon carbide", "design": {"channel": "4H-SiC", "host": "Ta", "guest": "Tb", "share": 0.2, "nitrogen": 0}, "what": "one periodic stack of amorphous Ta₀.₈Tb₀.₂O₂.₃ and 4H-SiC(0001), with two interfaces", "formula": "Ta24Tb6C120H24O81Si120", "method": "Quenched from the melt with the learned potential PET-MAD, and partly relaxed in r²SCAN (our DFT code) with the channel's inner planes held. The barriers use this stack's line-up, HSE06 edges for the channel, and dielectric-dependent PBE0 edges for the vibrating glass. The channel is two mirrored halves, whose backs are capped with hydrogen and face each other across a gap.", "check_against_measurements": {"summary": "Barriers for holes were compared with 18 photoemission values from three groups, mostly of simple oxides on GaN. A change of insulator within one group's values was 0.63 eV off, against 1.03 eV for predicting no change, but among the metal oxides alone it was hardly better than predicting no change. Barriers for electrons failed the same check (1.6 eV off, no better than no change), and oxynitrides, the interface's own dipole and the other properties are unchecked.", "properties": {"barrier for holes": {"bar": "missed, with an error in a change of 0.63 eV, where 0.5 was allowed and predicting no change gives 1.03", "least_change_taken_as_resolved": "0.65 eV"}}, "failed": {"barrier for electrons": "an error in a change of 1.63 eV, against a bar of 0.50 and 1.60 for predicting no change"}}, "known_limit": "Against 12 measured cases on GaN and SiC, ten of this method's conduction edges were within about 0.8 eV, as often high as low. MgO's was about 3 eV too low, and that of an oxide of Al and Ti 1.5 eV too high. So a change in the barrier for electrons between insulators was no better than predicting none. Where our DFT code holds a lanthanide's 4f shell in the core, it uses pslibrary's PAW files with an added f projector. That projector was set by agreement with VASP, so a repeat in VASP isn't wholly independent.", "caveats": ["The learned potential treated Tb as Y. DFT has Tb with its 4f shell in the core, so the edges leave out any 4f levels.", "By our own rule, a cell is partly crystallised if its cations' strongest Bragg peak is over half a perfect crystal's. Glassy ones have 0.15 to 0.4 of it, and some lie between.", "The hybrid's gaps of these glasses can miss those of real films by about 2 eV either way. Silica's is 9.9 eV against a measured 8.9 (Afanas'ev and Stesmans, 2000), and MgO's barriers on GaN are 2.3 eV for holes and 0.1 for electrons, against a measured 1.2 and 2.8 (Supardan and colleagues, 2019)."], "quench_ps": 13.8, "partly_crystallised": false, "strongest_bragg_peak_of_the_cations": 0.257, "barriers_ev": {"electrons": 0.074, "holes": 2.598}, "r2scan_gap_at_one_k_point_ev": 2.118, "largest_force_left_ev_angstrom": 0.116, "structure_from_learned_potential": {"lattice_angstrom": [[9.228, 5.328, 0.0], [-9.228, 5.328, 0.0], [0.0, 0.0, 45.314]], "sites_fractional": [["Si", 0.9948, 0.5007, 0.6066], ["Si", 0.1661, 0.8381, 0.6032], ["Si", 0.9996, 0.0028, 0.6025], ["Si", 0.1627, 0.3318, 0.6038], ["Si", 0.3348, 0.6647, 0.6066], ["Si", 0.3282, 0.1686, 0.6055], ["Si", 0.4992, 0.4995, 0.6034], ["Si", 0.6676, 0.8363, 0.6054], ["Si", 0.4961, 0.0021, 0.6067], ["Si", 0.6614, 0.3351, 0.6067], ["Si", 0.8339, 0.6727, 0.6042], ["Si", 0.8275, 0.1646, 0.6063], ["C", 0.1662, 0.6662, 0.5929], ["C", 0.3329, 0.0038, 0.5909], ["C", 0.1648, 0.168, 0.5896], ["C", 0.3314, 0.4996, 0.5909], ["C", 0.4981, 0.834, 0.5925], ["C", 0.4972, 0.3321, 0.5908], ["C", 0.6655, 0.6689, 0.5907], ["C", 0.832, 0.0023, 0.5905], ["C", 0.6642, 0.1693, 0.5922], ["C", 0.83, 0.5015, 0.592], ["C", 0.9987, 0.8356, 0.5892], ["C", 0.9952, 0.3342, 0.5922], ["Si", 0.1667, 0.6661, 0.55], ["Si", 0.3338, 0.0013, 0.5495], ["Si", 0.1667, 0.1668, 0.5487], ["Si", 0.333, 0.5002, 0.5493], ["Si", 0.4994, 0.8334, 0.5501], ["Si", 0.4996, 0.3325, 0.5494], ["Si", 0.6667, 0.6674, 0.5492], ["Si", 0.8328, 0.0006, 0.5492], ["Si", 0.6662, 0.1673, 0.5501], ["Si", 0.8325, 0.4997, 0.5498], ["Si", 0.9996, 0.8337, 0.5485], ["Si", 0.9985, 0.3333, 0.5499], ["C", 0.1667, 0.5, 0.5354], ["C", 0.3333, 0.8333, 0.5354], ["C", 0.1667, 1.0, 0.5354], ["C", 0.3333, 0.3333, 0.5354], ["C", 0.5, 0.6667, 0.5354], ["C", 0.5, 0.1667, 0.5354], ["C", 0.6667, 0.5, 0.5354], ["C", 0.8333, 0.8333, 0.5354], ["C", 0.6667, 1.0, 0.5354], ["C", 0.8333, 0.3333, 0.5354], ["C", 0.0, 0.6667, 0.5354], ["C", 0.0, 0.1667, 0.5354], ["Si", 0.1667, 0.5, 0.4936], ["Si", 0.3333, 0.8333, 0.4936], ["Si", 0.1667, 1.0, 0.4936], ["Si", 0.3333, 0.3333, 0.4936], ["Si", 0.5, 0.6667, 0.4936], ["Si", 0.5, 0.1667, 0.4936], ["Si", 0.6667, 0.5, 0.4936], ["Si", 0.8333, 0.8333, 0.4936], ["Si", 0.6667, 1.0, 0.4936], ["Si", 0.8333, 0.3333, 0.4936], ["Si", 0.0, 0.6667, 0.4936], ["Si", 0.0, 0.1667, 0.4936], ["C", 0.1667, 0.6667, 0.4797], ["C", 0.3333, 0.0, 0.4797], ["C", 0.1667, 0.1667, 0.4797], ["C", 0.3333, 0.5, 0.4797], ["C", 0.5, 0.8333, 0.4797], ["C", 0.5, 0.3333, 0.4797], ["C", 0.6667, 0.6667, 0.4797], ["C", 0.8333, 0.0, 0.4797], ["C", 0.6667, 0.1667, 0.4797], ["C", 0.8333, 0.5, 0.4797], ["C", 0.0, 0.8333, 0.4797], ["C", 0.0, 0.3333, 0.4797], ["Si", 0.1667, 0.6667, 0.4381], ["Si", 0.3333, 0.0, 0.4381], ["Si", 0.1667, 0.1667, 0.4381], ["Si", 0.3333, 0.5, 0.4381], ["Si", 0.5, 0.8333, 0.4381], ["Si", 0.5, 0.3333, 0.4381], ["Si", 0.6667, 0.6667, 0.4381], ["Si", 0.8333, 0.0, 0.4381], ["Si", 0.6667, 0.1667, 0.4381], ["Si", 0.8333, 0.5, 0.4381], ["Si", 0.0, 0.8333, 0.4381], ["Si", 0.0, 0.3333, 0.4381], ["C", 1.0, 0.5, 0.4243], ["C", 0.1667, 0.8333, 0.4243], ["C", 0.0, 0.0, 0.4243], ["C", 0.1667, 0.3333, 0.4243], ["C", 0.3333, 0.6667, 0.4243], ["C", 0.3333, 0.1667, 0.4243], ["C", 0.5, 0.5, 0.4243], ["C", 0.6667, 0.8333, 0.4243], ["C", 0.5, 1.0, 0.4243], ["C", 0.6667, 0.3333, 0.4243], ["C", 0.8333, 0.6667, 0.4243], ["C", 0.8333, 0.1667, 0.4243], ["Si", 1.0, 0.5, 0.3825], ["Si", 0.1667, 0.8333, 0.3825], ["Si", 0.0, 0.0, 0.3825], ["Si", 0.1667, 0.3333, 0.3825], ["Si", 0.3333, 0.6667, 0.3825], ["Si", 0.3333, 0.1667, 0.3825], ["Si", 0.5, 0.5, 0.3825], ["Si", 0.6667, 0.8333, 0.3825], ["Si", 0.5, 1.0, 0.3825], ["Si", 0.6667, 0.3333, 0.3825], ["Si", 0.8333, 0.6667, 0.3825], ["Si", 0.8333, 0.1667, 0.3825], ["C", 0.1667, 0.6667, 0.3686], ["C", 0.3333, 0.0, 0.3686], ["C", 0.1667, 0.1667, 0.3686], ["C", 0.3333, 0.5, 0.3686], ["C", 0.5, 0.8333, 0.3686], ["C", 0.5, 0.3333, 0.3686], ["C", 0.6667, 0.6667, 0.3686], ["C", 0.8333, 0.0, 0.3686], ["C", 0.6667, 0.1667, 0.3686], ["C", 0.8333, 0.5, 0.3686], ["C", 0.0, 0.8333, 0.3686], ["C", 0.0, 0.3333, 0.3686], ["H", 0.1667, 0.6667, 0.345], ["H", 0.3333, 0.0, 0.345], ["H", 0.1667, 0.1667, 0.345], ["H", 0.3333, 0.5, 0.345], ["H", 0.5, 0.8333, 0.345], ["H", 0.5, 0.3333, 0.345], ["H", 0.6667, 0.6667, 0.345], ["H", 0.8333, 0.0, 0.345], ["H", 0.6667, 0.1667, 0.345], ["H", 0.8333, 0.5, 0.345], ["H", 0.0, 0.8333, 0.345], ["H", 0.0, 0.3333, 0.345], ["Si", 0.0012, 0.5017, 0.0002], ["Si", 0.1653, 0.8297, 0.9993], ["Si", 0.0, 0.0033, 0.0034], ["Si", 0.1663, 0.3333, 0.0021], ["Si", 0.3322, 0.6646, 0.9998], ["Si", 0.3315, 0.165, 0.9988], ["Si", 0.4967, 0.4987, 0.9999], ["Si", 0.6715, 0.8383, 0.9989], ["Si", 0.5032, 0.0024, 0.9991], ["Si", 0.6696, 0.3425, 0.9977], ["Si", 0.8372, 0.6747, 0.9987], ["Si", 0.8325, 0.1677, 0.0005], ["C", 0.1686, 0.6669, 0.0142], ["C", 0.3335, 0.9989, 0.0122], ["C", 0.1697, 0.1689, 0.0149], ["C", 0.3337, 0.5013, 0.0147], ["C", 0.5009, 0.8335, 0.0125], ["C", 0.4982, 0.3329, 0.0129], ["C", 0.6663, 0.668, 0.0125], ["C", 0.8313, 0.0016, 0.0155], ["C", 0.6662, 0.1714, 0.0131], ["C", 0.836, 0.506, 0.0132], ["C", 0.0026, 0.8352, 0.0144], ["C", 0.9991, 0.3337, 0.014], ["Si", 0.1671, 0.6668, 0.0556], ["Si", 0.3335, 0.9999, 0.0548], ["Si", 0.168, 0.1674, 0.0561], ["Si", 0.3337, 0.5006, 0.0559], ["Si", 0.5003, 0.8333, 0.055], ["Si", 0.4997, 0.333, 0.0549], ["Si", 0.6667, 0.6669, 0.0549], ["Si", 0.8322, 1.0, 0.0562], ["Si", 0.6663, 0.1678, 0.055], ["Si", 0.8336, 0.5012, 0.055], ["Si", 0.0003, 0.8327, 0.0557], ["Si", 0.9994, 0.3333, 0.0557], ["C", 0.1667, 0.5, 0.0693], ["C", 0.3333, 0.8333, 0.0693], ["C", 0.1667, 1.0, 0.0693], ["C", 0.3333, 0.3333, 0.0693], ["C", 0.5, 0.6667, 0.0693], ["C", 0.5, 0.1667, 0.0693], ["C", 0.6667, 0.5, 0.0693], ["C", 0.8333, 0.8333, 0.0693], ["C", 0.6667, 1.0, 0.0693], ["C", 0.8333, 0.3333, 0.0693], ["C", 0.0, 0.6667, 0.0693], ["C", 0.0, 0.1667, 0.0693], ["Si", 0.1667, 0.5, 0.1111], ["Si", 0.3333, 0.8333, 0.1111], ["Si", 0.1667, 1.0, 0.1111], ["Si", 0.3333, 0.3333, 0.1111], ["Si", 0.5, 0.6667, 0.1111], ["Si", 0.5, 0.1667, 0.1111], ["Si", 0.6667, 0.5, 0.1111], ["Si", 0.8333, 0.8333, 0.1111], ["Si", 0.6667, 1.0, 0.1111], ["Si", 0.8333, 0.3333, 0.1111], ["Si", 0.0, 0.6667, 0.1111], ["Si", 0.0, 0.1667, 0.1111], ["C", 0.1667, 0.6667, 0.125], ["C", 0.3333, 0.0, 0.125], ["C", 0.1667, 0.1667, 0.125], ["C", 0.3333, 0.5, 0.125], ["C", 0.5, 0.8333, 0.125], ["C", 0.5, 0.3333, 0.125], ["C", 0.6667, 0.6667, 0.125], ["C", 0.8333, 0.0, 0.125], ["C", 0.6667, 0.1667, 0.125], ["C", 0.8333, 0.5, 0.125], ["C", 0.0, 0.8333, 0.125], ["C", 0.0, 0.3333, 0.125], ["Si", 0.1667, 0.6667, 0.1667], ["Si", 0.3333, 0.0, 0.1667], ["Si", 0.1667, 0.1667, 0.1667], ["Si", 0.3333, 0.5, 0.1667], ["Si", 0.5, 0.8333, 0.1667], ["Si", 0.5, 0.3333, 0.1667], ["Si", 0.6667, 0.6667, 0.1667], ["Si", 0.8333, 0.0, 0.1667], ["Si", 0.6667, 0.1667, 0.1667], ["Si", 0.8333, 0.5, 0.1667], ["Si", 0.0, 0.8333, 0.1667], ["Si", 0.0, 0.3333, 0.1667], ["C", 1.0, 0.5, 0.1805], ["C", 0.1667, 0.8333, 0.1805], ["C", 0.0, 0.0, 0.1805], ["C", 0.1667, 0.3333, 0.1805], ["C", 0.3333, 0.6667, 0.1805], ["C", 0.3333, 0.1667, 0.1805], ["C", 0.5, 0.5, 0.1805], ["C", 0.6667, 0.8333, 0.1805], ["C", 0.5, 1.0, 0.1805], ["C", 0.6667, 0.3333, 0.1805], ["C", 0.8333, 0.6667, 0.1805], ["C", 0.8333, 0.1667, 0.1805], ["Si", 1.0, 0.5, 0.2223], ["Si", 0.1667, 0.8333, 0.2223], ["Si", 0.0, 0.0, 0.2223], ["Si", 0.1667, 0.3333, 0.2223], ["Si", 0.3333, 0.6667, 0.2223], ["Si", 0.3333, 0.1667, 0.2223], ["Si", 0.5, 0.5, 0.2223], ["Si", 0.6667, 0.8333, 0.2223], ["Si", 0.5, 1.0, 0.2223], ["Si", 0.6667, 0.3333, 0.2223], ["Si", 0.8333, 0.6667, 0.2223], ["Si", 0.8333, 0.1667, 0.2223], ["C", 0.1667, 0.6667, 0.2362], ["C", 0.3333, 0.0, 0.2362], ["C", 0.1667, 0.1667, 0.2362], ["C", 0.3333, 0.5, 0.2362], ["C", 0.5, 0.8333, 0.2362], ["C", 0.5, 0.3333, 0.2362], ["C", 0.6667, 0.6667, 0.2362], ["C", 0.8333, 0.0, 0.2362], ["C", 0.6667, 0.1667, 0.2362], ["C", 0.8333, 0.5, 0.2362], ["C", 0.0, 0.8333, 0.2362], ["C", 0.0, 0.3333, 0.2362], ["H", 0.1667, 0.6667, 0.2598], ["H", 0.3333, 0.0, 0.2598], ["H", 0.1667, 0.1667, 0.2598], ["H", 0.3333, 0.5, 0.2598], ["H", 0.5, 0.8333, 0.2598], ["H", 0.5, 0.3333, 0.2598], ["H", 0.6667, 0.6667, 0.2598], ["H", 0.8333, 0.0, 0.2598], ["H", 0.6667, 0.1667, 0.2598], ["H", 0.8333, 0.5, 0.2598], ["H", 0.0, 0.8333, 0.2598], ["H", 0.0, 0.3333, 0.2598], ["O", 0.0869, 0.9238, 0.7777], ["Tb", 0.5395, 0.4708, 0.843], ["O", 0.9803, 0.4996, 0.6433], ["O", 0.2787, 0.0574, 0.883], ["O", 0.862, 0.4313, 0.7853], ["O", 0.8469, 0.3381, 0.8727], ["O", 0.6755, 0.3729, 0.963], ["O", 0.1479, 0.0143, 0.6892], ["O", 0.8565, 0.6564, 0.8177], ["O", 0.1593, 0.496, 0.9168], ["O", 0.5139, 0.076, 0.8645], ["Ta", 0.9353, 0.8536, 0.8023], ["O", 0.0772, 0.2439, 0.8598], ["O", 0.7095, 0.1777, 0.9135], ["O", 0.0044, 0.0061, 0.6394], ["Ta", 0.3495, 0.5731, 0.681], ["O", 0.152, 0.8495, 0.6383], ["O", 0.6214, 0.3093, 0.8376], ["O", 0.5071, 0.4972, 0.6391], ["Ta", 0.2856, 0.1446, 0.9206], ["O", 0.8219, 0.1587, 0.9647], ["O", 0.2664, 0.4233, 0.806], ["O", 0.9927, 0.1497, 0.6853], ["Ta", 0.6743, 0.0165, 0.9375], ["O", 0.3347, 0.7021, 0.7932], ["O", 0.31, 0.1781, 0.6412], ["Ta", 0.0107, 0.8462, 0.6651], ["Ta", 0.5116, 0.7157, 0.88], ["O", 0.8409, 0.7115, 0.7625], ["O", 0.1771, 0.3418, 0.9662], ["Tb", 0.603, 0.1488, 0.6772], ["O", 0.4708, 0.1742, 0.7797], ["Ta", 0.2117, 0.3465, 0.7661], ["Tb", 0.0536, 0.8088, 0.7346], ["O", 0.7962, 0.5427, 0.6881], ["Ta", 0.3084, 0.4805, 0.9386], ["O", 0.1562, 0.805, 0.9634], ["O", 0.0292, 0.9797, 0.8347], ["O", 0.6431, 0.7167, 0.855], ["Ta", 0.2861, 0.8931, 0.87], ["O", 0.3208, 0.643, 0.9627], ["Tb", 0.9196, 0.567, 0.8606], ["O", 0.0938, 0.5369, 0.8377], ["Ta", 0.6153, 0.4843, 0.6727], ["O", 0.3057, 0.2569, 0.7475], ["O", 0.3467, 0.2316, 0.8317], ["Ta", 0.2772, 0.5931, 0.8282], ["O", 0.243, 0.2915, 0.9151], ["O", 0.9929, 0.0082, 0.9686], ["O", 0.4909, 0.0097, 0.642], ["Ta", 0.3608, 0.732, 0.7494], ["O", 0.369, 0.5252, 0.8571], ["O", 0.0462, 0.3408, 0.7497], ["O", 0.4956, 0.255, 0.9111], ["O", 0.8618, 0.8561, 0.6882], ["Ta", 0.7529, 0.5296, 0.7803], ["Ta", 0.1485, 0.1832, 0.83], ["O", 0.9606, 0.6043, 0.9113], ["O", 0.0974, 0.7818, 0.8615], ["Ta", 0.4779, 0.2399, 0.7388], ["O", 0.5212, 0.9982, 0.9627], ["O", 0.2693, 0.7998, 0.9081], ["O", 0.5155, 0.3167, 0.6964], ["O", 0.7682, 0.1617, 0.7578], ["O", 0.6815, 0.0071, 0.6948], ["O", 0.2868, 0.3681, 0.6904], ["Ta", 0.1198, 0.6566, 0.9339], ["O", 0.3439, 0.647, 0.6432], ["O", 0.3096, 0.9526, 0.8268], ["O", 0.6518, 0.343, 0.6434], ["Ta", 0.8999, 0.8915, 0.934], ["O", 0.473, 0.0865, 0.7219], ["O", 0.6856, 0.4666, 0.8812], ["O", 0.4785, 0.4951, 0.9632], ["O", 0.3833, 0.7654, 0.8562], ["Ta", 0.6908, 0.0036, 0.7812], ["O", 0.9821, 0.5645, 0.7333], ["O", 0.0895, 0.9695, 0.9204], ["O", 0.3923, 0.7243, 0.7074], ["Ta", 0.8863, 0.3696, 0.7458], ["O", 0.0625, 0.7298, 0.6892], ["Ta", 0.6408, 0.2581, 0.8822], ["O", 0.8401, 0.7015, 0.9627], ["O", 0.6849, 0.8503, 0.6411], ["O", 0.8029, 0.9223, 0.7944], ["O", 0.2448, 0.8101, 0.7473], ["O", 0.559, 0.869, 0.7558], ["Tb", 0.9725, 0.2683, 0.8995], ["O", 0.0761, 0.1789, 0.7919], ["O", 0.6899, 0.8609, 0.9623], ["O", 0.6772, 0.3919, 0.7464], ["Ta", 0.4726, 0.1287, 0.8197], ["O", 0.0145, 0.5115, 0.9645], ["O", 0.8643, 0.0401, 0.9177], ["Tb", 0.6727, 0.5233, 0.9303], ["O", 0.3197, 0.1522, 0.9623], ["O", 0.1457, 0.5122, 0.6905], ["Ta", 0.9741, 0.5174, 0.6849], ["O", 0.3214, 0.5329, 0.7499], ["O", 0.5762, 0.8771, 0.9058], ["Ta", 0.808, 0.9933, 0.671], ["O", 0.7726, 0.7406, 0.9103], ["O", 0.542, 0.5956, 0.6907], ["O", 0.4706, 0.5737, 0.9107], ["O", 0.1572, 0.3192, 0.6394], ["O", 0.8376, 0.3277, 0.7035], ["O", 0.6024, 0.0471, 0.8106], ["Ta", 0.1755, 0.1972, 0.6694], ["O", 0.8466, 0.694, 0.6401], ["O", 0.5789, 0.4907, 0.7956], ["O", 0.8122, 0.1462, 0.6424]]}, "structure_after_r2scan": {"lattice_angstrom": [[9.228, 5.328, 0.0], [-9.228, 5.328, 0.0], [0.0, 0.0, 45.314]], "sites_fractional": [["Si", 0.9985, 0.4999, 0.6062], ["Si", 0.1624, 0.8332, 0.6032], ["Si", 0.9991, 0.998, 0.6034], ["Si", 0.1649, 0.3289, 0.6044], ["Si", 0.3371, 0.6642, 0.6061], ["Si", 0.3286, 0.1639, 0.605], ["Si", 0.4976, 0.4979, 0.6045], ["Si", 0.6677, 0.8351, 0.6051], ["Si", 0.4963, 0.0001, 0.6063], ["Si", 0.665, 0.3353, 0.6052], ["Si", 0.8304, 0.6677, 0.6032], ["Si", 0.829, 0.1633, 0.606], ["C", 0.1679, 0.6654, 0.5927], ["C", 0.3309, 0.9991, 0.591], ["C", 0.1644, 0.1643, 0.59], ["C", 0.3314, 0.4972, 0.591], ["C", 0.4994, 0.8337, 0.5921], ["C", 0.4977, 0.3315, 0.5914], ["C", 0.663, 0.6658, 0.5908], ["C", 0.8333, 0.0007, 0.5908], ["C", 0.6652, 0.1679, 0.592], ["C", 0.833, 0.5004, 0.5914], ["C", 0.996, 0.8318, 0.5893], ["C", 0.9975, 0.3323, 0.5926], ["Si", 0.1672, 0.6661, 0.5499], ["Si", 0.3332, 0.0001, 0.5494], ["Si", 0.1662, 0.1661, 0.5489], ["Si", 0.3331, 0.4996, 0.5493], ["Si", 0.4997, 0.8333, 0.5499], ["Si", 0.4994, 0.3327, 0.5495], ["Si", 0.6657, 0.6666, 0.5492], ["Si", 0.8333, 0.0003, 0.5493], ["Si", 0.6664, 0.1669, 0.5499], ["Si", 0.8334, 0.4997, 0.5494], ["Si", 0.999, 0.8333, 0.5485], ["Si", 0.9992, 0.333, 0.5499], ["C", 0.1667, 0.5, 0.5354], ["C", 0.3333, 0.8333, 0.5354], ["C", 0.1667, 1.0, 0.5354], ["C", 0.3333, 0.3333, 0.5354], ["C", 0.5, 0.6667, 0.5354], ["C", 0.5, 0.1667, 0.5354], ["C", 0.6667, 0.5, 0.5354], ["C", 0.8333, 0.8333, 0.5354], ["C", 0.6667, 1.0, 0.5354], ["C", 0.8333, 0.3333, 0.5354], ["C", 0.0, 0.6667, 0.5354], ["C", 0.0, 0.1667, 0.5354], ["Si", 0.1667, 0.5, 0.4936], ["Si", 0.3333, 0.8333, 0.4936], ["Si", 0.1667, 1.0, 0.4936], ["Si", 0.3333, 0.3333, 0.4936], ["Si", 0.5, 0.6667, 0.4936], ["Si", 0.5, 0.1667, 0.4936], ["Si", 0.6667, 0.5, 0.4936], ["Si", 0.8333, 0.8333, 0.4936], ["Si", 0.6667, 1.0, 0.4936], ["Si", 0.8333, 0.3333, 0.4936], ["Si", 0.0, 0.6667, 0.4936], ["Si", 0.0, 0.1667, 0.4936], ["C", 0.1667, 0.6667, 0.4797], ["C", 0.3333, 0.0, 0.4797], ["C", 0.1667, 0.1667, 0.4797], ["C", 0.3333, 0.5, 0.4797], ["C", 0.5, 0.8333, 0.4797], ["C", 0.5, 0.3333, 0.4797], ["C", 0.6667, 0.6667, 0.4797], ["C", 0.8333, 0.0, 0.4797], ["C", 0.6667, 0.1667, 0.4797], ["C", 0.8333, 0.5, 0.4797], ["C", 0.0, 0.8333, 0.4797], ["C", 0.0, 0.3333, 0.4797], ["Si", 0.1667, 0.6667, 0.4381], ["Si", 0.3333, 0.0, 0.4381], ["Si", 0.1667, 0.1667, 0.4381], ["Si", 0.3333, 0.5, 0.4381], ["Si", 0.5, 0.8333, 0.4381], ["Si", 0.5, 0.3333, 0.4381], ["Si", 0.6667, 0.6667, 0.4381], ["Si", 0.8333, 0.0, 0.4381], ["Si", 0.6667, 0.1667, 0.4381], ["Si", 0.8333, 0.5, 0.4381], ["Si", 0.0, 0.8333, 0.4381], ["Si", 0.0, 0.3333, 0.4381], ["C", 1.0, 0.5, 0.4243], ["C", 0.1667, 0.8333, 0.4243], ["C", 0.0, 0.0, 0.4243], ["C", 0.1667, 0.3333, 0.4243], ["C", 0.3333, 0.6667, 0.4243], ["C", 0.3333, 0.1667, 0.4243], ["C", 0.5, 0.5, 0.4243], ["C", 0.6667, 0.8333, 0.4243], ["C", 0.5, 1.0, 0.4243], ["C", 0.6667, 0.3333, 0.4243], ["C", 0.8333, 0.6667, 0.4243], ["C", 0.8333, 0.1667, 0.4243], ["Si", 1.0, 0.5, 0.3825], ["Si", 0.1667, 0.8333, 0.3825], ["Si", 0.0, 0.0, 0.3825], ["Si", 0.1667, 0.3333, 0.3825], ["Si", 0.3333, 0.6667, 0.3825], ["Si", 0.3333, 0.1667, 0.3825], ["Si", 0.5, 0.5, 0.3825], ["Si", 0.6667, 0.8333, 0.3825], ["Si", 0.5, 1.0, 0.3825], ["Si", 0.6667, 0.3333, 0.3825], ["Si", 0.8333, 0.6667, 0.3825], ["Si", 0.8333, 0.1667, 0.3825], ["C", 0.1667, 0.6667, 0.3686], ["C", 0.3333, 0.0, 0.3686], ["C", 0.1667, 0.1667, 0.3686], ["C", 0.3333, 0.5, 0.3686], ["C", 0.5, 0.8333, 0.3686], ["C", 0.5, 0.3333, 0.3686], ["C", 0.6667, 0.6667, 0.3686], ["C", 0.8333, 0.0, 0.3686], ["C", 0.6667, 0.1667, 0.3686], ["C", 0.8333, 0.5, 0.3686], ["C", 0.0, 0.8333, 0.3686], ["C", 0.0, 0.3333, 0.3686], ["H", 0.1667, 0.6667, 0.345], ["H", 0.3333, 0.0, 0.345], ["H", 0.1667, 0.1667, 0.345], ["H", 0.3333, 0.5, 0.345], ["H", 0.5, 0.8333, 0.345], ["H", 0.5, 0.3333, 0.345], ["H", 0.6667, 0.6667, 0.345], ["H", 0.8333, 0.0, 0.345], ["H", 0.6667, 0.1667, 0.345], ["H", 0.8333, 0.5, 0.345], ["H", 0.0, 0.8333, 0.345], ["H", 0.0, 0.3333, 0.345], ["Si", 0.0023, 0.5006, 0.9997], ["Si", 0.1673, 0.8292, 0.9992], ["Si", 0.0005, 0.0015, 0.003], ["Si", 0.1672, 0.332, 0.0018], ["Si", 0.3334, 0.6634, 0.0001], ["Si", 0.3331, 0.1635, 0.9989], ["Si", 0.4981, 0.4975, 0.0005], ["Si", 0.6718, 0.8368, 0.9992], ["Si", 0.5038, 0.0004, 0.9993], ["Si", 0.6699, 0.3404, 0.9979], ["Si", 0.8375, 0.673, 0.9981], ["Si", 0.8335, 0.1666, 0.0006], ["C", 0.1693, 0.666, 0.014], ["C", 0.3347, 0.998, 0.0122], ["C", 0.1699, 0.1669, 0.0144], ["C", 0.3342, 0.4998, 0.0147], ["C", 0.5015, 0.8321, 0.0127], ["C", 0.4989, 0.3313, 0.013], ["C", 0.6676, 0.6669, 0.0124], ["C", 0.8332, 0.0007, 0.0152], ["C", 0.6671, 0.17, 0.013], ["C", 0.837, 0.5049, 0.0128], ["C", 0.0032, 0.8337, 0.0138], ["C", 0.0002, 0.3331, 0.0137], ["Si", 0.1671, 0.6666, 0.0555], ["Si", 0.3336, 0.9996, 0.0549], ["Si", 0.1679, 0.1669, 0.0559], ["Si", 0.3336, 0.5002, 0.056], ["Si", 0.5003, 0.8329, 0.0551], ["Si", 0.4996, 0.3325, 0.0551], ["Si", 0.6671, 0.6668, 0.055], ["Si", 0.8326, 0.9999, 0.0561], ["Si", 0.6665, 0.1676, 0.055], ["Si", 0.834, 0.5012, 0.0548], ["Si", 0.0004, 0.8323, 0.0555], ["Si", 0.9996, 0.3332, 0.0555], ["C", 0.1667, 0.5, 0.0693], ["C", 0.3333, 0.8333, 0.0693], ["C", 0.1667, 1.0, 0.0693], ["C", 0.3333, 0.3333, 0.0693], ["C", 0.5, 0.6667, 0.0693], ["C", 0.5, 0.1667, 0.0693], ["C", 0.6667, 0.5, 0.0693], ["C", 0.8333, 0.8333, 0.0693], ["C", 0.6667, 1.0, 0.0693], ["C", 0.8333, 0.3333, 0.0693], ["C", 0.0, 0.6667, 0.0693], ["C", 0.0, 0.1667, 0.0693], ["Si", 0.1667, 0.5, 0.1111], ["Si", 0.3333, 0.8333, 0.1111], ["Si", 0.1667, 1.0, 0.1111], ["Si", 0.3333, 0.3333, 0.1111], ["Si", 0.5, 0.6667, 0.1111], ["Si", 0.5, 0.1667, 0.1111], ["Si", 0.6667, 0.5, 0.1111], ["Si", 0.8333, 0.8333, 0.1111], ["Si", 0.6667, 1.0, 0.1111], ["Si", 0.8333, 0.3333, 0.1111], ["Si", 0.0, 0.6667, 0.1111], ["Si", 0.0, 0.1667, 0.1111], ["C", 0.1667, 0.6667, 0.125], ["C", 0.3333, 0.0, 0.125], ["C", 0.1667, 0.1667, 0.125], ["C", 0.3333, 0.5, 0.125], ["C", 0.5, 0.8333, 0.125], ["C", 0.5, 0.3333, 0.125], ["C", 0.6667, 0.6667, 0.125], ["C", 0.8333, 0.0, 0.125], ["C", 0.6667, 0.1667, 0.125], ["C", 0.8333, 0.5, 0.125], ["C", 0.0, 0.8333, 0.125], ["C", 0.0, 0.3333, 0.125], ["Si", 0.1667, 0.6667, 0.1667], ["Si", 0.3333, 0.0, 0.1667], ["Si", 0.1667, 0.1667, 0.1667], ["Si", 0.3333, 0.5, 0.1667], ["Si", 0.5, 0.8333, 0.1667], ["Si", 0.5, 0.3333, 0.1667], ["Si", 0.6667, 0.6667, 0.1667], ["Si", 0.8333, 0.0, 0.1667], ["Si", 0.6667, 0.1667, 0.1667], ["Si", 0.8333, 0.5, 0.1667], ["Si", 0.0, 0.8333, 0.1667], ["Si", 0.0, 0.3333, 0.1667], ["C", 1.0, 0.5, 0.1805], ["C", 0.1667, 0.8333, 0.1805], ["C", 0.0, 0.0, 0.1805], ["C", 0.1667, 0.3333, 0.1805], ["C", 0.3333, 0.6667, 0.1805], ["C", 0.3333, 0.1667, 0.1805], ["C", 0.5, 0.5, 0.1805], ["C", 0.6667, 0.8333, 0.1805], ["C", 0.5, 1.0, 0.1805], ["C", 0.6667, 0.3333, 0.1805], ["C", 0.8333, 0.6667, 0.1805], ["C", 0.8333, 0.1667, 0.1805], ["Si", 1.0, 0.5, 0.2223], ["Si", 0.1667, 0.8333, 0.2223], ["Si", 0.0, 0.0, 0.2223], ["Si", 0.1667, 0.3333, 0.2223], ["Si", 0.3333, 0.6667, 0.2223], ["Si", 0.3333, 0.1667, 0.2223], ["Si", 0.5, 0.5, 0.2223], ["Si", 0.6667, 0.8333, 0.2223], ["Si", 0.5, 1.0, 0.2223], ["Si", 0.6667, 0.3333, 0.2223], ["Si", 0.8333, 0.6667, 0.2223], ["Si", 0.8333, 0.1667, 0.2223], ["C", 0.1667, 0.6667, 0.2362], ["C", 0.3333, 0.0, 0.2362], ["C", 0.1667, 0.1667, 0.2362], ["C", 0.3333, 0.5, 0.2362], ["C", 0.5, 0.8333, 0.2362], ["C", 0.5, 0.3333, 0.2362], ["C", 0.6667, 0.6667, 0.2362], ["C", 0.8333, 0.0, 0.2362], ["C", 0.6667, 0.1667, 0.2362], ["C", 0.8333, 0.5, 0.2362], ["C", 0.0, 0.8333, 0.2362], ["C", 0.0, 0.3333, 0.2362], ["H", 0.1667, 0.6667, 0.2598], ["H", 0.3333, 0.0, 0.2598], ["H", 0.1667, 0.1667, 0.2598], ["H", 0.3333, 0.5, 0.2598], ["H", 0.5, 0.8333, 0.2598], ["H", 0.5, 0.3333, 0.2598], ["H", 0.6667, 0.6667, 0.2598], ["H", 0.8333, 0.0, 0.2598], ["H", 0.6667, 0.1667, 0.2598], ["H", 0.8333, 0.5, 0.2598], ["H", 0.0, 0.8333, 0.2598], ["H", 0.0, 0.3333, 0.2598], ["O", 0.1363, 0.9096, 0.7809], ["Tb", 0.5973, 0.4858, 0.8391], ["O", 0.9933, 0.5021, 0.643], ["O", 0.3033, 0.0357, 0.8872], ["O", 0.922, 0.438, 0.7839], ["O", 0.8722, 0.3315, 0.8769], ["O", 0.6736, 0.3686, 0.963], ["O", 0.1443, 0.9948, 0.6892], ["O", 0.8894, 0.6486, 0.8183], ["O", 0.1673, 0.4928, 0.9167], ["O", 0.5431, 0.0818, 0.8643], ["Ta", 0.9858, 0.8544, 0.805], ["O", 0.1143, 0.2423, 0.8585], ["O", 0.6961, 0.173, 0.9159], ["O", 0.0027, 0.9935, 0.6405], ["Ta", 0.381, 0.5511, 0.6755], ["O", 0.1333, 0.8312, 0.6383], ["O", 0.671, 0.313, 0.8366], ["O", 0.5029, 0.4982, 0.6414], ["Ta", 0.3003, 0.1445, 0.9203], ["O", 0.8241, 0.1558, 0.9647], ["O", 0.2882, 0.4022, 0.8075], ["O", 0.0012, 0.1456, 0.6852], ["Ta", 0.6751, 0.0139, 0.9383], ["O", 0.3891, 0.6887, 0.7947], ["O", 0.3118, 0.1638, 0.641], ["Ta", 0.0023, 0.814, 0.6687], ["Ta", 0.5708, 0.7187, 0.8824], ["O", 0.8961, 0.707, 0.761], ["O", 0.18, 0.3386, 0.9657], ["Tb", 0.6257, 0.1547, 0.6747], ["O", 0.5135, 0.174, 0.7786], ["Ta", 0.2464, 0.3323, 0.7655], ["Tb", 0.1215, 0.8083, 0.7364], ["O", 0.8573, 0.5935, 0.6871], ["Ta", 0.3155, 0.4792, 0.9389], ["O", 0.1635, 0.8079, 0.9629], ["O", 0.0798, 0.9872, 0.8355], ["O", 0.6893, 0.7275, 0.8522], ["Ta", 0.3271, 0.8862, 0.8704], ["O", 0.3233, 0.6411, 0.9627], ["Tb", 0.9605, 0.5618, 0.8607], ["O", 0.1361, 0.528, 0.8399], ["Ta", 0.6655, 0.5062, 0.6703], ["O", 0.3429, 0.2477, 0.7454], ["O", 0.3939, 0.2316, 0.8322], ["Ta", 0.3228, 0.59, 0.8302], ["O", 0.2466, 0.2864, 0.915], ["O", 0.9946, 0.0013, 0.9676], ["O", 0.4944, 0.011, 0.6416], ["Ta", 0.4181, 0.7157, 0.7489], ["O", 0.4262, 0.5264, 0.8562], ["O", 0.093, 0.3389, 0.7474], ["O", 0.5044, 0.268, 0.9094], ["O", 0.8593, 0.8493, 0.6874], ["Ta", 0.8047, 0.53, 0.7793], ["Ta", 0.2, 0.1946, 0.8292], ["O", 0.9858, 0.6237, 0.91], ["O", 0.1421, 0.778, 0.858], ["Ta", 0.5211, 0.2467, 0.7381], ["O", 0.5197, 0.9934, 0.9629], ["O", 0.2904, 0.7888, 0.9085], ["O", 0.5856, 0.3455, 0.6976], ["O", 0.8218, 0.1585, 0.758], ["O", 0.693, 0.0078, 0.6945], ["O", 0.3118, 0.3517, 0.6893], ["Ta", 0.1347, 0.6588, 0.9344], ["O", 0.3562, 0.6487, 0.6422], ["O", 0.3573, 0.9516, 0.8266], ["O", 0.6657, 0.3524, 0.6421], ["Ta", 0.904, 0.8898, 0.9337], ["O", 0.4866, 0.0873, 0.7192], ["O", 0.7167, 0.4719, 0.881], ["O", 0.4821, 0.4934, 0.9638], ["O", 0.423, 0.7586, 0.8586], ["Ta", 0.7389, 0.9987, 0.7812], ["O", 0.0363, 0.5623, 0.732], ["O", 0.0883, 0.9741, 0.9176], ["O", 0.4182, 0.687, 0.7075], ["Ta", 0.9271, 0.366, 0.7446], ["O", 0.1153, 0.7374, 0.6895], ["Ta", 0.6664, 0.2644, 0.8826], ["O", 0.8403, 0.6993, 0.9614], ["O", 0.686, 0.8486, 0.6409], ["O", 0.8518, 0.9176, 0.7943], ["O", 0.3023, 0.7944, 0.75], ["O", 0.613, 0.8619, 0.7552], ["Tb", 0.0123, 0.2606, 0.8988], ["O", 0.1222, 0.1597, 0.79], ["O", 0.6894, 0.8576, 0.9626], ["O", 0.7305, 0.3827, 0.7469], ["Ta", 0.517, 0.1283, 0.8189], ["O", 0.0174, 0.5111, 0.9639], ["O", 0.8694, 0.0391, 0.9184], ["Tb", 0.6683, 0.5151, 0.9305], ["O", 0.3246, 0.1495, 0.9619], ["O", 0.1784, 0.5016, 0.6864], ["Ta", 0.0202, 0.5247, 0.6847], ["O", 0.3814, 0.5206, 0.7539], ["O", 0.5928, 0.8813, 0.905], ["Ta", 0.8161, 0.9895, 0.6702], ["O", 0.7493, 0.7447, 0.9089], ["O", 0.5772, 0.5938, 0.69], ["O", 0.4768, 0.5619, 0.9112], ["O", 0.1705, 0.3157, 0.6402], ["O", 0.8723, 0.3383, 0.7023], ["O", 0.6468, 0.0453, 0.8097], ["Ta", 0.1796, 0.1794, 0.6692], ["O", 0.8261, 0.6727, 0.6398], ["O", 0.6225, 0.4861, 0.7911], ["O", 0.8152, 0.1466, 0.6424]]}, "definitions": "The barrier for holes is the channel's valence edge less the insulator's, and that for electrons is the insulator's conduction edge less the channel's. By our own rule, the glass's valence edge passes over one filled level for every 20 anions, which in oxides usually puts it 0.2 to 0.7 eV under the highest, and with nitrogen can put it further. Its conduction edge passes over up to as many empty levels that are spread over fewer than ten atoms.", "run_times": ["r²SCAN and HSE06 on the channel's crystal in our DFT code (8 atoms): 8 s on 16 vCPUs (Intel Xeon).", "melt, quench and vibrations of the glass with PET-MAD, 6 runs (99 atoms): 1,181 to 1,871 s each on 4 vCPUs (AMD EPYC, Intel Xeon).", "r²SCAN relaxation of the glass in our DFT code, 6 runs (99 atoms): 230 to 489 s each on 16 vCPUs (AMD EPYC, Intel Xeon).", "levels of the glass in our DFT code, once with HSE06 and twice with dielectric-dependent PBE0, 6 runs (99 atoms): 215 to 563 s each on 16 vCPUs (AMD EPYC, Intel Xeon).", "melt and quench of the insulator on the channel with PET-MAD, 10 runs (279 atoms): 994 to 2,806 s each on 16 vCPUs (AMD EPYC).", "r²SCAN relaxation of the stack in our DFT code, 10 runs (375 atoms): 221 to 491 s each on 16 vCPUs (AMD EPYC, Intel Xeon)."]}